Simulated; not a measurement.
{"formula": "Y3ScO6", "space_group": "R-3", "property": "point defect", "of": {"defect": "Sc vacancy", "site": ["Sc", "3b", 0, 0, 0.5]}, "method": {"name": "HSE06 supercell at one k-point, with the atoms relaxed from where r²SCAN left them after a search in PBEsol, and corrected for its size, with r²SCAN's changes of energy in a larger supercell of 180 atoms", "program": "VASP 6.6.1, with our DFT code for the band gap and the permittivities, and pydefect 0.10.1 for the correction", "known_error": "This sort of defect wasn't checked systematically, but donors' levels deeper than 0.1 eV were 0.3 eV from measured ones on average, and anion vacancies' 0.5 eV; it binds localised holes less deeply than our study in r²SCAN, by up to 2 eV in the widest gaps; those tests had no larger supercell and no relaxation in the hybrid."}, "notes": ["An element's sites are numbered in the order in which the structure lists them.", "The remaining notes are on the crystal's structure and ground state.", "The gap in r²SCAN is typically 20 to 30% too narrow, by our tests."], "caution": "Some of these results are doubtful; see the notes after them.", "values": {"stable_charges": null, "transition_levels": null}, "structure": {"cell": {"a": 9.444, "c": 10.956}, "sites": [["Y", "18f", 0.0412, 0.267, 0.2058], ["Sc", "3a", 0, 0, 0], ["Sc", "3b", 0, 0, 0.5], ["O", "18f", 0.0278, 0.1856, 0.8797], ["O", "18f", 0.0274, 0.2092, 0.4033]], "relaxed_in": "r²SCAN", "starting_structure": "a calculated one from the Materials Cloud three-dimensional crystals database, as copied in the data set Massive Atomic Diversity"}, "ground_state": {"method": "r²SCAN", "program": "our DFT code", "energy_above_hull_meV_per_atom": 0, "magnetic_order": "none"}, "notes_on_the_results": {"notes": ["Charges from +3 to −3 were calculated, in a supercell of 80 atoms whose images lie 11.0 Å apart. There, at one mean-value k-point, away from Γ, VASP relaxed 105 defect structures with PBEsol, and then, with r²SCAN, the best at each charge that the defect held. A relaxation stops, often at its first step in the second functional, once it is predicted to gain under 4 meV more in the first or 8 meV in the second, and that gain is counted. One that runs out of steps may have up to 50 meV left. The size correction (after Kumagai and Oba) uses a static permittivity of 12.2 to 13.6 by axis. Each of two sites of Sc had its own search through the charges. The numbers here are for the site Sc2, on which the defect costs least in r²SCAN, to within 0.1 eV, in mid-gap.", "VASP then relaxed the perfect cell and eight of the defect's structures in HSE06, on the same lattice. The perfect cell's atoms moved by up to 0.01 Å, which gained 0.01 eV, and the defect's structures were given the same moves beforehand. The valence-band top is the perfect cell's highest level, moved by r²SCAN's step from its k-point to the true top. The gap of 6.19 eV is HSE06's by our DFT code on r²SCAN's structure, less the 0.03 eV by which relaxing narrowed it at the cell's k-point.", "With r²SCAN, VASP also relaxed the states that are stable or nearly so in a larger supercell, of 180 atoms whose images lie 14.5 Å apart, and corrected them likewise. That changed their energies by −0.06 eV at +3, +0.05 eV at +2, −0.03 eV at +1, +0.02 eV at 0, +0.03 eV at −2 and +0.03 eV at −3. HSE06 wasn't run in that cell, and its energies at those charges are given the same changes. A still larger cell might move a level by up to as much again, either way.", "Its levels in HSE06 aren't settled, since not every run finished soundly.", "Counting from the valence-band top, the study from r²SCAN's energies, in HSE06's gap of 6.22 eV on r²SCAN's structure, has (+3/+2) at 0.24 eV; (+2/+1) at 0.78 eV; (+1/0) at 1.09 eV; (0/−2) unsettled at 1.42 eV; (−2/−3) at 2.04 eV. That study's energy at a charge of −2 isn't plain r²SCAN's, whose self-interaction tends to spread a carrier. The trapped hole's energy is taken from its orbital, as calculated in the same structure without that carrier. Not all of that study's levels are settled.", "These further numbers aren't settled. By HSE06's own states, at +3, +2, +1, 0, −1, −2 and −3, (+3/+2) lies 0.00 eV above the valence-band top, (+2/+1) lies 0.92 eV above the valence-band top, (+1/0) lies 0.95 eV above the valence-band top, the metastable (−2/−3) lies 1.72 eV above the valence-band top and (0/−3) lies 1.72 eV above the valence-band top."]}, "run_times": {"this_property": ["Our DFT code, r²SCAN single point (20 atoms, 54 k-points): 10 s on 4 vCPUs (Intel Xeon 6975P-C).", "Our DFT code, HSE06 single point with band energies (20 atoms, 3×3×3 k-mesh, bands at 6 k-points): 87 s on 16 vCPUs (AMD EPYC).", "Our DFT code, r²SCAN single point with band energies (20 atoms, 81 k-points, bands at 4 k-points): 8 s on 4 vCPUs (AMD EPYC 9R45).", "Our DFT code, r²SCAN DFPT Γ-point phonons, permittivity and Born charges with their ground state (20 atoms, 54 k-points, further k-points of its own for the field's response): 1.7 min on 16 vCPUs (Intel Xeon).", "pydefect, finite-size charge corrections, 136 runs: 2 to 4 s each on 4 vCPUs, summing to 5.7 min.", "Its runs, timed or not, include those on the perfect crystal, and the semilocal search for the defect's structures."]}}